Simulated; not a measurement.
{"formula": "Ba2HfO4", "space_group": "I4/mmm", "property": "point defect", "of": {"defect": "Nb on Hf's site"}, "method": {"name": "HSE06 supercell at one k-point, with the atoms held where r²SCAN left them after a search in PBEsol, and corrected for its size", "program": "VASP 6.6.1, with our DFT code for the band gap and the permittivities, and pydefect 0.10.1 for the correction", "known_error": "Twenty donors' levels were 0.13 eV from measured ones on average, but the eight deeper than 0.1 eV were 0.3 off and the worst 1.2."}, "notes": ["Charges from +1 to −3 were calculated, in a supercell of 63 atoms whose images lie 11.1 Å apart. There, at one mean-value k-point, away from Γ, VASP relaxed 18 defect structures with PBEsol, and then, with r²SCAN, the best at each charge that the defect held. A relaxation stops, often at its first step in the second functional, once it is predicted to gain under 4 meV more in the first or 8 meV in the second, and that gain is counted. One that runs out of steps may have up to 50 meV left. The size correction (after Kumagai and Oba) uses a static permittivity of 19 to 34 by axis.", "VASP then ran HSE06 on four of the defect's structures and on the perfect cell, with the atoms held. Those are the states that were stable in r²SCAN or might become so, and the hybrid hasn't tested any other charge. The valence-band top is the perfect cell's highest level, moved by r²SCAN's step from its k-point to the true top, and the gap of 4.9 eV is HSE06's by our DFT code. These values leave out spin–orbit coupling, which hardly changes the ground state's gap.", "Where Nb has a partly filled d or f shell, its levels are less sure, since its structures and spins are r²SCAN's, and a hybrid too can misplace such a shell.", "Each charge's spin was chosen in PBEsol, at a k-point that splits degenerate levels, so a higher one may be the true one. Only the nearest neighbours are listed, so longer bonds may be left out.", "The remaining notes are on the crystal's structure and ground state.", "The gap in r²SCAN is typically 20 to 30% too narrow, by our tests."], "caution": "Some of these results are doubtful; see the notes after them.", "values": {"host_band_gap_eV": 4.85, "stable_charges": [1, 0, -1], "transition_levels": [{"charges": "+1/0", "above_valence_band_eV": 3.68, "below_conduction_band_eV": 1.18}, {"charges": "0/-1", "above_valence_band_eV": 4.47, "below_conduction_band_eV": 0.38}]}, "structure": {"cell": {"a": 4.166, "c": 13.482}, "sites": [["Ba", "4e", 0, 0, 0.3524], ["Hf", "2a", 0, 0, 0], ["O", "4c", 0, 0.5, 0], ["O", "4e", 0, 0, 0.1561]], "relaxed_in": "r²SCAN", "starting_structure": "a calculated one from the Materials Project"}, "ground_state": {"method": "r²SCAN", "program": "our DFT code", "energy_above_hull_meV_per_atom": 0, "magnetic_order": "none"}, "notes_on_the_results": {"notes": ["As the Fermi level rises through the gap, the defect's charge goes from +1 to 0, then −1. (+1/0) lies 3.68 eV above the valence-band top and 1.18 eV below the conduction-band bottom. (0/−1) lies 4.47 eV above the valence-band top and 0.38 eV below the conduction-band bottom.", "Counting from the valence-band top, the study from r²SCAN's energies, in the same gap, has (+1/0) at 3.82 eV; (0/−1) at 4.45 eV; (−1/−2) at 4.82 eV.", "At a charge of +1, it has 6 O at 2.01 to 2.04 Å, where Hf had 6 O at 2.09 Å. At a charge of 0, with one unpaired electron and 84% of the atoms' spin on one Nb, it has 6 O at 2.03 to 2.11 Å, where Hf had 6 O at 2.09 Å. At a charge of −1, with two unpaired electrons and 87% of the atoms' spin on one Nb, it has 6 O at 2.11 to 2.16 Å, where Hf had 6 O at 2.09 Å.", "HSE06 often makes so wide a gap too narrow, by a few tenths of an eV or, in the widest, by over 2 eV, so levels may lie further from one edge or both than is given, and one just inside the true gap may be missed."]}, "run_times": {"this_property": ["Our DFT code, r²SCAN single point (7 atoms, 72 k-points): 5 s on 4 vCPUs (AMD EPYC).", "Our DFT code, HSE06 single point with band energies (7 atoms, 75 k-points, bands at 6 k-points): 46 s on 16 vCPUs (AMD EPYC).", "Our DFT code, r²SCAN single point with band energies (7 atoms, 147 k-points, bands at 4 k-points): 6 s on 4 vCPUs (AMD EPYC).", "Our DFT code, r²SCAN DFPT Γ-point phonons, permittivity and Born charges with their ground state (7 atoms, 72 k-points, further k-points of its own for the field's response): 35 s on 4 vCPUs (AMD EPYC).", "pydefect, finite-size charge corrections, 23 runs: 2 to 3 s each on 4 vCPUs, summing to 51 s.", "Its runs, timed or not, include those on the perfect crystal, and the semilocal search for the defect's structures."]}}